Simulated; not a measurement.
{"formula": "Y4PtIn3", "space_group": "P4/mmm", "property": "relaxed structure and formation energy", "method": {"name": "r²SCAN", "program": "dft", "known_error": "On alloys and other crystals with few anions or none in our tests, it missed measured formation enthalpies by 0.05 eV per atom and volumes by 1.5% on average. Its competing phases and elements may have used any of our builds. Put on one zero, their energies agreed within 0.13 meV per atom in nine of ten, but about one magnetic run in fifty ended in another state."}, "notes": ["A learned potential took the relaxation's first steps, and DFT finished it. No distortion of lower symmetry was looked for, except any that an order of spins or orbitals brings, so the crystal may be unstable against one.", "The values with spin–orbit coupling rest on a further run, with no atom moved and the spins started along c. All the others leave it out.", "The hull is built from a list of measured and predicted phases of these elements, in the same method. Most of those were relaxed by a learned potential and then loosely by DFT, which in a few left the potential's cell as it was.", "In our tests the cohesive energies of 22 transition metals missed by 0.4 eV per atom on average, and a compound carries its elements' errors in proportion.", "The states at the Fermi level are averaged over about 0.1 eV.", "A label such as Y1 counts that element's sites, in the structure's order.", "The formation energy is relative to hcp Y (ferromagnetic in r²SCAN, unlike the real metal; the moments lower that metal by about 40 meV per Y atom), fcc Pt and tetragonal In.", "Our list of phases has no other structure of this formula, so none was compared."], "caution": "Some of these results are doubtful; see the notes after them.", "structure": {"cell": {"a": 3.519, "c": 16.293}, "sites": [["Y", "2g", 0, 0, 0.1034], ["Y", "2g", 0, 0, 0.368], ["Pt", "1c", 0.5, 0.5, 0], ["In", "1d", 0.5, 0.5, 0.5], ["In", "2h", 0.5, 0.5, 0.2381]], "relaxed_in": "r²SCAN", "before_relaxation": {"source": "a calculated one from the Alexandria database", "space_group": "P4/mmm", "cell": {"a": 3.6, "c": 15.671}, "sites": [["Y", "2g", 0, 0, 0.1061], ["Y", "2g", 0, 0, 0.3687], ["Pt", "1c", 0.5, 0.5, 0], ["In", "1d", 0.5, 0.5, 0.5], ["In", "2h", 0.5, 0.5, 0.2399]]}}, "values": {"formation_energy_eV_per_atom": -0.782, "energy_above_hull_meV_per_atom": 54, "cohesive_energy_eV_per_atom": 4.45, "band_gap_eV": 0.0, "states_at_fermi_level_per_eV_per_atom": 0.52, "unenhanced_sommerfeld_coefficient_mJ_per_K2_per_mol_of_atoms": 1.23, "density_g_per_cm3": 7.37, "volume_Å3_per_atom": 25.22, "magnetic_order": "antiferromagnetic", "kind_of_order_is_decided_in_this_method": false, "net_moment_μB_per_formula_unit": 0.0, "formation_energy_with_spin_orbit_eV_per_atom": -0.777, "band_gap_with_spin_orbit_eV": 0.0, "states_at_fermi_level_with_spin_orbit_per_eV_per_atom": 0.52, "dimensions_of_bonding": 3, "is_polar": false, "nearest_neighbours_Å": {"Y–Pt": 3.0, "Y–In": 3.27}, "neighbours": {"Y1": "4 Pt at 3.00 Å, 4 In at 3.32 Å and 5 Y (1 at 3.37 and 4 at 3.52 Å)", "Y2": "8 In (4 at 3.27 and 4 at 3.29 Å) and 4 Y at 3.52 Å [cuboctahedron]", "Pt": "8 Y at 3.00 Å and 4 Pt at 3.52 Å", "In1": "8 Y at 3.29 Å and 4 In at 3.52 Å [cuboctahedron]", "In2": "8 Y (4 at 3.27 and 4 at 3.32 Å) and 4 In at 3.52 Å"}, "shortest_distances_of_other_pairs_Å": {"Pt–In": 3.88}, "lowest_mixture_of_other_formulas": [{"formula": "Y5Pt2In4", "space_group": "Pbam", "share_of_atoms": 0.688, "formation_energy_eV_per_atom": -0.947, "structure_is_by_analogy": true}, {"formula": "Y3In2", "space_group": "I4/mcm", "share_of_atoms": 0.312, "formation_energy_eV_per_atom": -0.592, "structure_is_by_analogy": true}], "energy_above_that_mixture_meV_per_atom": 54}, "notes_on_the_results": {"notes": ["The magnetic order is undecided, since the lowest states are too close to rank with confidence. Only some starts reach its moments, and DFT often gives such a metal moments that the real one lacks, so this one's may not be real."]}, "run_times": {"relaxation_and_ground_state": ["The learned potential PET-MAD, first guess at the structure, which DFT may not use (8 atoms): 14 s on 4 vCPUs (AMD EPYC).", "r²SCAN single point, 16 runs: from 8 s (8 atoms, 196 k-points, spin-polarised, light settings) to 53 s (16 atoms, 100 k-points, spin-polarised, light settings) on 4 vCPUs (AMD EPYC), summing to 6.2 min.", "r²SCAN single point, 5 runs (16 atoms, spin-polarised): from 14 s (128 k-points, light settings) to 18 s (242 k-points) on 16 vCPUs (AMD EPYC), summing to 83 s.", "r²SCAN relaxation, 4 runs: from 9 s (8 atoms, 256 k-points, 4 steps) to 32 s (8 atoms, 484 k-points, spin-polarised, 5 steps) on 16 vCPUs (AMD EPYC), summing to 86 s.", "r²SCAN single point with band energies (8 atoms, 484 k-points, bands at 130 k-points, spin-polarised): 28 s on 16 vCPUs (AMD EPYC).", "r²SCAN single point with density of states (8 atoms, 98 k-points, 784-point k-mesh for the density of states, spin-polarised): 17 s on 16 vCPUs (AMD EPYC).", "r²SCAN+SOC single point with density of states (8 atoms, 98 k-points, 784-point k-mesh for the density of states): 30 s on 16 vCPUs (AMD EPYC).", "Together these used 91 vCPU-minutes."]}}